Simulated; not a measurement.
{"formula": "Ti2VPdN", "space_group": "P4/mmm", "property": "relaxed structure and formation energy", "method": {"name": "r²SCAN", "program": "dft", "known_error": "On magnetic metals in our tests, it missed measured formation enthalpies by 0.08 eV per atom and volumes by 2% on average. Its competing phases and elements may have used any of our builds. Put on one zero, their energies agreed within 0.13 meV per atom in nine of ten, but about one magnetic run in fifty ended in another state."}, "notes": ["A learned potential took the relaxation's first steps, and DFT finished it. No distortion of lower symmetry was looked for, except any that an order of spins or orbitals brings, so the crystal may be unstable against one.", "The hull is built from a list of measured and predicted phases of these elements, in the same method. Most of those were relaxed by a learned potential and then loosely by DFT, which in a few left the potential's cell as it was.", "In our tests the cohesive energies of 22 transition metals missed by 0.4 eV per atom on average, and a compound carries its elements' errors in proportion.", "The states at the Fermi level are averaged over about 0.1 eV.", "Our list of phases has no other structure of this formula, so none was compared.", "r²SCAN can give a metal moments that are too large, or that the real one lacks, and can choose the wrong order."], "values": {"formation_energy_eV_per_atom": -1.027, "energy_above_hull_meV_per_atom": 17, "cohesive_energy_eV_per_atom": 5.61, "band_gap_eV": 0.0, "states_at_fermi_level_per_eV_per_atom": 0.34, "unenhanced_sommerfeld_coefficient_mJ_per_K2_per_mol_of_atoms": 0.79, "density_g_per_cm3": 6.68, "volume_Å3_per_atom": 13.27, "magnetic_order": "antiferromagnetic", "kind_of_order_is_decided_in_this_method": true, "net_moment_μB_per_formula_unit": 0.0, "dimensions_of_bonding": 3, "is_polar": false, "nearest_neighbours_Å": {"V–N": 1.95, "Ti–N": 2.06, "Ti–Pd": 2.84}, "neighbours": {"Ti": "2 N at 2.06 Å (180° apart), 4 V at 2.84 Å, 4 Pd at 2.84 Å and 4 Ti at 2.92 Å", "V": "2 N at 1.95 Å (180° apart), 8 Ti at 2.84 Å and 4 Pd at 2.92 Å", "Pd": "8 Ti at 2.84 Å and 4 V at 2.92 Å [cuboctahedron]", "N": "2 V at 1.95 Å and 4 Ti at 2.06 Å [NV₂Ti₄ octahedron]"}, "shortest_distances_of_other_pairs_Å": {"V–V": 3.9, "Pd–Pd": 3.9}, "lowest_mixture_of_other_formulas": [{"formula": "TiVN", "space_group": "P4/nmm", "share_of_atoms": 0.395, "formation_energy_eV_per_atom": -1.349, "structure_is_from": "our own calculations"}, {"formula": "Ti3PdN", "space_group": "Imma", "share_of_atoms": 0.342, "formation_energy_eV_per_atom": -1.123, "structure_is_from": "Alexandria"}, {"formula": "TiPd2", "space_group": "Immm", "share_of_atoms": 0.19, "formation_energy_eV_per_atom": -0.649, "structure_is_from": "the Materials Project"}, {"formula": "V13Pd", "space_group": "P-1", "share_of_atoms": 0.074, "formation_energy_eV_per_atom": -0.068, "structure_is_from": "our own calculations"}], "energy_above_that_mixture_meV_per_atom": 17}, "structure": {"cell": {"a": 4.127, "c": 3.897}, "sites": [["Ti", "2e", 0, 0.5, 0.5], ["V", "1a", 0, 0, 0], ["Pd", "1c", 0.5, 0.5, 0], ["N", "1b", 0, 0, 0.5]], "relaxed_in": "r²SCAN", "before_relaxation": {"source": "a calculated one from the Alexandria database", "space_group": "P4/mmm", "cell": {"a": 4.161, "c": 3.857}, "sites": [["Ti", "2e", 0, 0.5, 0.5], ["V", "1a", 0, 0, 0], ["Pd", "1c", 0.5, 0.5, 0], ["N", "1b", 0, 0, 0.5]]}}, "notes_on_the_results": {"notes": ["The formation energy is relative to ω-Ti (lower in r²SCAN than its usual form), bcc V, fcc Pd (ferromagnetic in r²SCAN, unlike the real metal; the moments lower that metal by about 10 meV per Pd atom) and N₂ molecules."]}, "run_times": {"relaxation_and_ground_state": ["The learned potential PET-OMat, first guess at the structure, which DFT may not use (5 atoms): 8 s on 4 vCPUs (AMD EPYC).", "r²SCAN single point, 10 runs: from 4 s (5 atoms, 432 k-points, light settings) to 25 s (10 atoms, 648 k-points, spin-polarised) on 4 vCPUs (AMD EPYC), summing to 1.9 min.", "r²SCAN relaxation (5 atoms, 588 k-points, spin-polarised, 5 steps): 19 s on 4 vCPUs (AMD EPYC).", "r²SCAN relaxation, 3 runs (spin-polarised): from 11 s (5 atoms, 1,296 k-points, 4 steps) to 13 s (10 atoms, 7×7×7 k-mesh, 5 steps) on 16 vCPUs (AMD EPYC), summing to 35 s.", "r²SCAN single point with band energies (10 atoms, 648 k-points, bands at 165 k-points, spin-polarised): 13 s on 16 vCPUs (AMD EPYC).", "Together these used 22 vCPU-minutes."]}}